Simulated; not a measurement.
{"formula": "SrGeN2", "space_group": "I-42d", "property": "Pockels effect", "method": {"name": "r²SCAN perturbation theory for χ⁽²⁾, the Raman tensors, the Born charges and the vibrations at Γ, in a clamped cell at 0 K and at low optical frequency", "program": "The DFT code, with our own scripts for combining those by Veithen, Gonze and Ghosez's formula", "known_error": "In our tests on ten bulk crystals with gaps over 1.5 eV in r²SCAN, a main entry was typically 16% from the measured one and 0.6 to 1.3 times it, but three or four times off against films of AlN and GaN, and other entries were rougher."}, "notes": ["r is in Voigt's notation, with x, y and z along a, b and c. Symmetry gives the entries that aren't listed, and all change sign in the inverted crystal.", "Each largest value is over all polarisations of the light and directions of the field. The field's sense, which isn't given, is the one that makes r positive, and its parts' signs follow that.", "A field E changes the refractive index n by −n³rE/2.", "A direction in square brackets is a lattice vector's.", "The remaining notes are on the crystal's structure and ground state.", "The gap in r²SCAN is typically 20 to 30% too narrow, by our tests."], "structure": {"cell": {"a": 5.646, "c": 7.19}, "sites": [["Sr", "4a", 0, 0, 0], ["Ge", "4b", 0, 0, 0.5], ["N", "8d", 0.3499, 0.25, 0.125]], "relaxed_in": "r²SCAN", "starting_structure": "a calculated one from the Open Quantum Materials Database"}, "values": {"largest_r_pm_per_V": 3.38, "largest_n3r_pm_per_V": 42.2, "largest_n3r_over_the_permittivity_along_the_field_pm_per_V": 2.78, "of_the_largest_r": {"light_polarised": "at θ = 67° from z and φ = 45° from x", "field": "at θ = 33° from z and φ = 45° from x", "electrons_part_pm_per_V": 1.71, "ions_part_pm_per_V": 1.67, "clamped_permittivity_along_the_field": 16.0, "vibrations_that_give_most": [{"frequency_cm-1": 343, "part_pm_per_V": 0.84, "kinetic_energy": "74% on N and 26% on Ge"}, {"frequency_cm-1": 128, "part_pm_per_V": 0.79, "kinetic_energy": "53% on Sr, 30% on Ge and 17% on N"}, {"frequency_cm-1": 689, "part_pm_per_V": -0.31, "kinetic_energy": "94% on N"}]}, "of_the_largest_n3r": {"light_polarised": "along [110]", "field": "along c", "refractive_index": 2.332, "r_pm_per_V": 3.33, "electrons_part_pm_per_V": 1.5, "ions_part_pm_per_V": 1.83, "vibrations_that_give_most": [{"frequency_cm-1": 343, "part_pm_per_V": 1.17, "kinetic_energy": "74% on N and 26% on Ge"}, {"frequency_cm-1": 128, "part_pm_per_V": 1.1, "kinetic_energy": "53% on Sr, 30% on Ge and 17% on N"}]}, "of_the_largest_n3r_over_the_permittivity": {"light_polarised": "at θ = 58° from z and φ = 45° from x", "field": "at θ = 59° from z and φ = 45° from x", "refractive_index": 2.299, "r_pm_per_V": 3.22, "electrons_part_pm_per_V": 1.83, "ions_part_pm_per_V": 1.4, "clamped_permittivity_along_the_field": 14.1, "vibrations_that_give_most": [{"frequency_cm-1": 343, "part_pm_per_V": 0.43, "kinetic_energy": "74% on N and 26% on Ge"}, {"frequency_cm-1": 128, "part_pm_per_V": 0.4, "kinetic_energy": "53% on Sr, 30% on Ge and 17% on N"}]}, "r_pm_per_V": {"r63": -3.33, "r41": -2.59}, "electrons_parts_pm_per_V": {"r63": -1.5, "r41": -1.65}, "ions_parts_pm_per_V": {"r63": -1.83, "r41": -0.94}, "refractive_indices_for_light_polarised": {"across c": 2.332, "along c": 2.222}}, "ground_state": {"method": "r²SCAN", "program": "dft", "energy_above_hull_meV_per_atom": 23, "magnetic_order": "none"}, "notes_on_the_results": {"notes": ["The electrons' response keeps r²SCAN's own gap, which is about 3.2 eV on its k-mesh, though a mesh can miss the band edges. The cell is clamped, as above its acoustic resonances, so the part that a piezoelectric strain adds is left out.", "The remaining notes are on the crystal's structure and ground state.", "The crystal lies 23 meV per atom above another structure of this formula, one from Alexandria in space group C2/c."]}, "run_times": {"this_property": ["r²SCAN DFPT Raman tensors and χ⁽²⁾ with their ground state (8 atoms, 3×3×3 k-mesh, 5×5×5 k-mesh for the density and further k-points of its own for the field's response): 26 s on 16 vCPUs (Intel Xeon).", "r²SCAN DFPT Γ-point phonons, permittivity and Born charges with their ground state (8 atoms, 72 k-points, further k-points of its own for the field's response): 46 s on 4 vCPUs (Intel Xeon).", "Together these used 10 vCPU-minutes."]}}